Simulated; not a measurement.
{"formula": "ScCu6Ga6", "space_group": "Immm", "property": "Bader charges", "method": {"name": "r²SCAN, with Bader's analysis of the density", "program": "our DFT code", "known_error": "In our tests on over 100 crystals, our DFT code's and VASP's mean charges of an element differed by 0.01 e in the median, and by about 0.3 e at most, in perchlorates, where our DFT code's match a calculation with all the electrons."}, "notes": ["Sites are numbered by element in the order of the structure's list, and are given only where an element's atoms differ by 0.05 e or more.", "A Bader charge is not an oxidation state: in a salt it's usually smaller, and in an alloy it also counts how the atoms share the space.", "Our own script averages the atoms' charges, and gives any maximum of the density on a bond between two like atoms of a non-metal or metalloid to those atoms.", "Electrons between the atoms, as in an electride, count as an atom's unless the density has a maximum there."], "values": {"mean_charges_e": {"Sc": 1.53, "Cu": -0.25, "Ga": -0.01}, "charges_of_unlike_sites_e": {"Ga1": -0.05, "Ga2": 0.07, "Ga3": -0.05}, "mean_basin_volumes_Å3": {"Sc": 11.7, "Cu": 12.8, "Ga": 15.3}}, "structure": {"cell": {"a": 5.073, "b": 8.332, "c": 8.553}, "sites": [["Sc", "2a", 0, 0, 0], ["Cu", "4h", 0, 0.263, 0.5], ["Cu", "8k", 0.25, 0.25, 0.25], ["Ga", "4g", 0, 0.3447, 0], ["Ga", "4i", 0, 0, 0.3432], ["Ga", "4j", 0.5, 0, 0.1841]], "relaxed_in": "r²SCAN", "starting_structure": "a calculated one from the Alexandria database"}, "ground_state": {"method": "r²SCAN", "program": "our DFT code", "energy_above_hull_meV_per_atom": 0, "magnetic_order": "none"}, "run_times": {"this_property": ["Our DFT code, r²SCAN single point with Bader charges (13 atoms, 500 k-points): 18 s on 16 vCPUs (AMD EPYC)."]}}